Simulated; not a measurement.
{"formula": "GdI3", "space_group": "C2/m", "property": "Mössbauer parameters", "of": {"nucleus": "155Gd"}, "method": {"name": "r²SCAN+rVV10", "program": "dft", "known_error": "In our tests its isomer shifts missed 17 measured ones by 0.02 mm/s on average, of a range of 0.7."}, "notes": ["The parameters are for atoms at rest. Velocities are for the γ ray of 86.5 keV. The coupling is eQVzz, for the ground level's tabulated quadrupole moment Q of +1270 mb (Stone, IAEA, INDC(NDS)-0833, 2021).", "The isomer shift is against a source in SmPd₃, from the density at the nucleus by a straight line that is fitted to the measured shifts of 17 sites. Thirteen of those sites are in closely related silicides, and none is in an oxide. In our tests on three metals, Vzz was 0.4 to 1.6 times the measured one.", "Spin–orbit coupling is left out, which can move the gradients at and beside Gd and I. In our tests it moved some heavy elements' by next to nothing, and Bi's in Bi₂Se₃ by over half.", "The gradients are those of the magnetic state, whose order, uneven filling of the orbitals or slight distortion can give a site a gradient or an asymmetry that the structure's symmetry forbids.", "The remaining notes are on the crystal's structure and ground state.", "The gap of a halide in r²SCAN+rVV10 is typically 25 to 35% too narrow, by our tests.", "With spin–orbit coupling a gap in r²SCAN+rVV10 is usually too narrow, so it needn't be nearer the real one than the gap without.", "r²SCAN+rVV10 can choose the wrong magnetic order, or give one to a crystal that really has none."], "structure": {"cell": {"a": 7.569, "b": 13.096, "c": 7.444, "beta": 109.8}, "sites": [["Gd", "4g", 0, 0.1665, 0], ["I", "4i", 0.2407, 0, 0.2548], ["I", "8j", 0.2463, 0.1704, 0.7495]], "relaxed_in": "r²SCAN+rVV10", "starting_structure": "a calculated one from the Alexandria database"}, "values": {"sites": {"Gd": {"isomer_shift_mm_per_s": 0.53, "quadrupole_coupling_mm_per_s": -0.09, "Vzz_1e21_V_per_m2": -0.21, "asymmetry": 0.33, "Vzz_axis": "along c"}}}, "ground_state": {"method": "r²SCAN+rVV10", "program": "dft", "energy_above_hull_meV_per_atom": 0, "magnetic_order": "antiferromagnetic"}, "notes_on_the_results": {"notes": ["No hyperfine field is given, since in our tests at Eu and Gd its contact part was 3 to 8 times the whole measured field."]}, "run_times": {"this_property": ["r²SCAN+rVV10 single point with electric field gradients (8 atoms, 5×5×5 k-mesh, spin-polarised): 53 s on 16 vCPUs (AMD EPYC)."]}}